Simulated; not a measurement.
{"property": "adsorption energy", "adsorbate": "W(CO)6", "adsorbate_name": "hexacarbonyltungsten", "adsorbate_formula": "C6O6W", "surface": "a free sheet of graphene", "series": ["Adsorption of compounds of W on a free sheet of graphene, changing the ligands", "Adsorption of W(CO)6 on layered materials, changing the material"], "definition": "The energy of the slab with one adsorbate, less those of the relaxed clean slab and the free adsorbate, so that a negative one means binding. It has no zero-point, thermal or spin–orbit term.", "method": "Plane-wave PAW DFT, with a dipole correction and Gaussian smearing of 0.2 eV, extrapolated to none. r²SCAN+rVV10 relaxed the slabs at a cutoff of 570 eV with a shifted 3×3 mesh. rev-vdW-DF2 and RPBE-D3 are self-consistent single points on those structures, at 510 eV. D3 is the dftd3 library's, with zero damping for RPBE. The free adsorbate is in a box, at Γ with 0.01 eV of smearing, relaxed from a conformer that the learned potential OrbMol chose. The DFT code's cutoffs are the middle of a smooth edge, and its single points have its search for lower electronic states. The slab's runs have no spin, and that with the adsorbate was tested for a magnetic state.", "slab": "The sheet has the bulk crystal's lattice, and one atom is held so that it can't drift. Its cell has 50 C, and one adsorbate on one side, which is 0.77 per nm².", "search": "The learned potential PET-MAD with D3 and another learned potential proposed poses from 240 starts and 50 further moves. DFT took a few steps in 8 trials, and went on to relax 3. The search was for the whole molecule, and didn't look for its reactions, whose products may lie much lower. Starts were put in contact, so a barrier may lie between the gas and a structure here.", "known_errors": "Against 9 measured energies of hydrocarbons, N₂ and CO on graphite or graphene, r²SCAN+rVV10 passed our check. It missed them by 0.01 eV on average (3% of their mean), and changes between like cases by 0.02 eV (7%). The other methods' errors in the energies were 6% in rev-vdW-DF2 and 6% in RPBE-D3. None of those adsorbates had W, so this case counts as unchecked. In 76 adsorptions of molecules on silicon and, less often, its oxide and nitride, mostly weak ones, the mean differences from our values corrected to CCSD(T) were 8% (0.05 eV) for r²SCAN+rVV10, 10% for rev-vdW-DF2, 12% for ωB97M-V, 15% for RPBE-D3 and 17% for HSE06-D3. In 70 random cases, two searches that were at least as thorough as this one differed by over 0.05 eV in five (by up to 1.2 eV, or about 50%), and in a sixth only one of them found a minimum with the molecule whole. So a lower structure is missed in a few per cent or more. In 25 cases, 1.3 to 2 times the area moved the energy by 0.02 eV on average (1%), and 0.19 at most. In 27 cases on nine crystalline faces, a slab half as thick again moved it by 0.01 eV on average (1%) and 0.08 at most, but on rutile TiO₂(110) the thickness moved it by up to 0.3 eV (12%).", "adsorption_energy_eV": {"r²SCAN+rVV10": -0.41, "rev-vdW-DF2": -0.36, "RPBE-D3": -0.39}, "agreement": "The 3 functionals agree on the sign. They span 0.05 eV, or 12% of r²SCAN+rVV10's value.", "in_r²SCAN+rVV10": {"geometry": {"about": "A bond here is a distance within 0.4 Å of the sum of two covalent radii, or 0.3 Å with H.", "binding": "No atom of it is within bonding distance of the surface, and it has no ordinary hydrogen bond.", "pair_that_comes_nearest_to_a_bond_ang": {"adsorbate O to surface C": 3.22}, "height_of_its_lowest_O_over_the_outermost_C_ang": 2.97, "largest_move_in_the_slab_but_for_H_ang": {"C": 0.02}, "shortest_distance_to_its_periodic_images_ang": 7.84}, "parts_of_the_energy_eV": {"straining_the_slab": 0.0, "straining_the_adsorbate": 0.01, "joining_the_two_in_those_shapes": -0.42}, "rVV10's_term_within_the_whole_eV": -0.31, "bader_charges_e": {"net_on_the_adsorbate's_atoms": -0.02}, "dipole_of_the_free_adsorbate_debye": 0.0, "work_function_clean_and_covered_eV": [4.27, 4.29], "structure": {"about": "In Å, from the slab's nearest atom, with z along the outward normal.", "cell_ang": [[12.274, 0.0, 0.0], [-6.137, 10.629, 0.0], [0.0, 0.0, 21.0]], "adsorbate": ["W -2.46 -2.83 4.72", "C -1.62 -4.31 3.58", "O -1.13 -5.16 3.00", "C -1.60 -1.36 3.57", "O -1.11 -0.52 2.98", "C -0.80 -2.83 5.91", "O 0.13 -2.83 6.58", "C -4.17 -2.82 3.58", "O -5.15 -2.82 2.99", "C -3.30 -4.26 5.91", "O -3.77 -5.06 6.58", "C -3.29 -1.38 5.90", "O -3.75 -0.57 6.57"], "nearest_atoms_of_the_slab": ["C 0.00 0.00 0.00", "C -6.14 -2.13 0.00", "C -1.23 0.71 0.00", "C -1.23 -6.38 0.01", "C -6.14 -3.54 0.00", "C 0.00 -5.67 0.01", "C 0.00 -1.42 0.00", "C -2.45 0.00 0.00", "C -2.45 -5.67 0.01", "C -4.91 -1.42 0.00", "C -4.91 -4.25 0.01", "C 0.00 -4.25 0.01", "C -1.23 -2.13 0.01", "C -2.46 -1.42 0.01", "C -2.46 -4.25 0.01", "C -3.68 -2.13 0.01", "C -3.68 -3.54 0.01", "C -1.23 -3.54 0.01"]}}, "orbital_levels_from_the_vacuum_eV": {"about": "An empty level within 1.2 eV of the vacuum is left out.", "r²SCAN+rVV10": {"free_adsorbate": {"highest_filled": -6.6, "lowest_empty": -2.74}}}, "runs_below": "They are those on the slab with its adsorbate, and any that ran out of memory. The references' had like inputs, and are left out with their warnings. The first steps were stopped after six on purpose, which the DFT code can call a failure.", "run_times": ["relaxations with a learned potential, and not DFT (63 atoms): 24 s on one shared H100.", "search for poses with the learned potential PET-MAD-S 1.6.0 and D3 (63 atoms): 851 s on 16 vCPUs (AMD EPYC).", "r²SCAN+rVV10 first steps from several poses in the DFT code, 2 runs (63 atoms): 813 to 835 s each on 8 vCPUs (AMD EPYC, Intel Xeon).", "r²SCAN+rVV10 relaxation, 3 runs (63 atoms): 67 to 574 s each on 8 vCPUs (AMD EPYC, Intel Xeon).", "r²SCAN+rVV10 single point, 2 runs (63 atoms): 118 to 310 s each on 8 vCPUs (AMD EPYC).", "rev-vdW-DF2 and RPBE single points (63 atoms): 120 s on 8 vCPUs (Intel Xeon)."]}